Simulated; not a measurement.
{"formula": "Rb2PdSe16", "space_group": "P-4b2", "property": "spin–orbit splittings at the band edges", "method": {"name": "r²SCAN with spin–orbit coupling", "program": "dft", "known_error": "In our tests on 11 semiconductors with no atom heavier than tellurium, r²SCAN's split-off energies were typically 5% under the measured ones (in Carrier and Wei, arXiv:cond-mat/0403409), while its gaps are usually too narrow, and its spin splittings have had only one test against measurement (Sakano et al., arXiv:1205.3005)."}, "notes": ["The bands, and so the gap, were made self-consistent with spin–orbit coupling, with no atom moved.", "Coordinates of k are in the reciprocal axes of the conventional cell.", "The remaining notes are on the crystal's structure and ground state.", "The gap in r²SCAN+rVV10 is typically 20 to 30% too narrow, by our tests."], "structure": {"cell": {"a": 12.687, "c": 6.873}, "sites": [["Rb", "2a", 0, 0, 0], ["Rb", "2d", 0, 0.5, 0.5], ["Pd", "2b", 0, 0, 0.5], ["Se", "8i", 0.0346, 0.1886, 0.4667], ["Se", "8i", 0.0777, 0.6923, 0.09], ["Se", "8i", 0.0813, 0.3062, 0.9079], ["Se", "8i", 0.2016, 0.7875, 0.6316]], "relaxed_in": "r²SCAN+rVV10", "starting_structure": "a calculated one from the Materials Project"}, "values": {"r²SCAN_gap_without_the_coupling_eV": 1.12, "r²SCAN_gap_with_the_coupling_eV": 1.1, "valence_top_at": "near k = (0, 0, 0.08)", "conduction_bottom_at": "near k = (0.5, 0.5, 0.4)", "valence_spin_splitting_meV": 0, "conduction_spin_splitting_meV": 0}, "ground_state": {"method": "r²SCAN+rVV10", "program": "dft", "energy_above_hull_meV_per_atom": 0, "magnetic_order": "none"}, "notes_on_the_results": {"notes": ["Without the coupling, neither edge is a threefold level that lies clear of the other bands, so no split-off energy is given.", "Spins at the valence edge: the band's two branches lie within 1 meV of each other. The edge lies 0.076 Å⁻¹ from Γ, where time reversal makes them meet, and 2.6 meV higher than the band there. That is more than the splitting, so the edge has been moved by something else, and no linear coefficient describes it.", "Spins at the conduction edge: the band's two branches lie within 1 meV of each other. The edge lies 0.095 Å⁻¹ from A, where time reversal makes them meet, and 41 meV lower than the band there. That is more than the splitting, so the edge has been moved by something else, and no linear coefficient describes it."]}, "run_times": {"this_property": ["r²SCAN single point (38 atoms, 8 k-points): 46 s on 4 vCPUs (Intel Xeon).", "r²SCAN single point (38 atoms, 54 k-points): 51 s on 16 vCPUs (Intel Xeon).", "r²SCAN single point with band energies, 3 runs (38 atoms, 8 k-points): from 12 s (bands at 7 k-points) to 37 s (bands at 31 k-points) on 16 vCPUs (AMD EPYC), summing to 64 s.", "r²SCAN+SOC single point with band energies (38 atoms, 8 k-points, with a search for the band edges over many further k-points): 8.6 min on 16 vCPUs (Intel Xeon).", "Together these used 2.9 vCPU-hours."]}}